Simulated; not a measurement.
{"formula": "NbO", "space_group": "Pm-3m", "property": "surface energy and work function", "of": {"face": "(1 1 1)", "termination": "half a plane of O, with Nb at 1.22 Å beneath it as cut"}, "method": {"name": "r²SCAN on a slab", "program": "dft", "known_error": "In our r²SCAN tests, work functions were 0.2 eV too low on average and up to 0.7 (37 faces of 16 crystals), and five elements' mean surface energies within 21% of measurement; compounds' are untested."}, "notes": ["The surface stress is rough: in our test on one face of a metal, it went from 0.8 to 1.9 N/m with the mesh and the thickness.", "The cut leaves half of one plane on each side, and a face that ends in a whole plane can have very different values.", "The cut breaks 19.5 Nb–Nb (2.98 Å) and 19.5 Nb–O (2.11 Å) bonds per nm², for the two new faces together.", "The slab is bare and stoichiometric. A learned potential (PET-OMat) chose its cut and starting positions, from which r²SCAN relaxed it. A reconstruction may have been missed, and no other thickness was tried."], "caution": "Some of these results are doubtful; see the notes after them.", "structure": {"cell": {"a": 4.218}, "sites": [["Nb", "3c", 0, 0.5, 0.5], ["O", "3d", 0.5, 0, 0]], "relaxed_in": "r²SCAN", "starting_structure": "a measured one from the Crystallography Open Database", "slab": {"atoms": 60, "thickness_A": 12.2, "surface_cell": {"a": 5.96, "b": 10.33, "gamma": 90.0}}}, "values": {"surface_energy_J_per_m2": 2.35, "work_function_eV": 4.3, "tensile_surface_stress_averaged_over_directions_N_per_m": -1.0, "outer_atoms_move_out_from_slab_middle_A": {"O": {"least": -0.23, "greatest": -0.08}}}, "ground_state": {"method": "r²SCAN", "program": "dft", "energy_above_hull_meV_per_atom": 0, "magnetic_order": "none"}, "notes_on_the_results": {"notes": ["Relaxing forms new Nb–O bonds of 2.06 Å in place of severed ones.", "It moves O atoms by up to 1.7 Å, so the values are of a face that has rearranged, and may no longer end as it was cut."]}, "run_times": {"this_property": ["The learned potential PET-OMat, screening and relaxations of candidate slabs, 3 runs (at most 112 atoms): from 41 s (1 face) to 1.7 min (7 faces) on 16 vCPUs, summing to 3.2 min.", "r²SCAN relaxation in a fixed cell, 4 runs (cell with vacuum): from 29 s (24 atoms, 81 k-points, 4 steps) to 7.8 min (60 atoms, 28 k-points, 6 steps) on 16 vCPUs, summing to 16 min.", "r²SCAN single point, 5 runs: from 23 s (12 atoms, 1,620 k-points) to 5.0 min (60 atoms, 60 k-points, cell with vacuum) on 16 vCPUs, summing to 8.8 min.", "r²SCAN single point, 2 runs (6 atoms): 14 s (2,704 k-points) and 39 s (2,860 k-points) on 4 vCPUs (AMD EPYC).", "Together these used 7.4 vCPU-hours.", "These runs were for 4 cuts of its faces together."]}}